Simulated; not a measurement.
{"series": "surface segregation, as the crystal changes (dopant: Ge; face: (001)-2×1; cover: none)", "what_changes": "the crystal", "about": "These values are gathered from the members' own records, and the series may have further members that aren't given here. A pair of members is compared in the methods that have both. The methods disagree on it if two put it in opposite orders, each by more than any stated margin, and it's otherwise too close to tell if one is within that margin. Signs are counted likewise. A percentage is null where the mean size is within the margin. Agreement between methods doesn't show that they're right.", "quantities": [{"quantity": "the segregation energy from a deep layer to the lowest site in the outermost layer of the atoms that it replaces, with any cover left in place, in eV", "methods_and_checks": ["Plane-wave PAW DFT on slabs in the DFT code, with no zero-point terms. The structures were relaxed with r²SCAN+rVV10, and any other method is a single point on those. This sort of step missed our check against measurements. Against 6 measured segregation enthalpies on Si(001) and Ge(001), r²SCAN+rVV10 was off by 0.29 eV on average (53% of their mean size), and too low in 4. On the same structures the error was 0.30 eV (53%) in HSE06-D3(BJ), 0.26 eV (47%) in rev-vdW-DF2, 0.28 eV (51%) in RPBE. Of 9 differences over 0.3 eV between those cases, r²SCAN+rVV10 had the right sign in 8, and was off by 0.39 eV (72%) on average. The references are all one laboratory's, from growth that may not have reached equilibrium, and no compound was checked. RPBE has no dispersion term, so can put a state that dispersion binds, as it does a large adsorbed molecule, far too high. The methods' agreement is therefore also counted without it. "], "members": [{"member": "Si", "r²SCAN+rVV10": -0.34, "HSE06-D3(BJ)": -0.33, "rev-vdW-DF2": -0.41, "RPBE": -0.43}, {"member": "diamond", "note": "Its own record lists a doubt.", "r²SCAN+rVV10": -5.71, "HSE06-D3(BJ)": -5.38, "rev-vdW-DF2": -5.87, "RPBE": -5.96}], "agreement": {"margin": 0.03, "all methods but RPBE": {"on_each_member's_sign": {"agree": 2, "disagree": 0}, "on_each_pair's_order": {"agree": 1, "disagree": 0}}, "all methods": {"on_each_member's_sign": {"agree": 2, "disagree": 0}, "on_each_pair's_order": {"agree": 1, "disagree": 0}}, "HSE06-D3(BJ) against r²SCAN+rVV10": {"on_each_member's_sign": {"agree": 2, "disagree": 0}, "on_each_pair's_order": {"agree": 1, "disagree": 0}, "mean_difference": 0.17, "mean_absolute_difference_as_percent_of_the_mean_size": 5.6, "mean_absolute_difference_in_changes_between_members_as_percent_of_their_mean_size": 6.0}, "rev-vdW-DF2 against r²SCAN+rVV10": {"on_each_member's_sign": {"agree": 2, "disagree": 0}, "on_each_pair's_order": {"agree": 1, "disagree": 0}, "mean_difference": -0.115, "mean_absolute_difference_as_percent_of_the_mean_size": 3.8, "mean_absolute_difference_in_changes_between_members_as_percent_of_their_mean_size": 1.7}, "RPBE against r²SCAN+rVV10": {"on_each_member's_sign": {"agree": 2, "disagree": 0}, "on_each_pair's_order": {"agree": 1, "disagree": 0}, "mean_difference": -0.17, "mean_absolute_difference_as_percent_of_the_mean_size": 5.6, "mean_absolute_difference_in_changes_between_members_as_percent_of_their_mean_size": 3.0}}}, {"quantity": "the segregation energy from a deep layer to the lowest site in the second outermost layer of the atoms that it replaces, with any cover left in place, in eV", "methods_and_checks": ["Plane-wave PAW DFT on slabs in the DFT code, with no zero-point terms. The structures were relaxed with r²SCAN+rVV10, and any other method is a single point on those. This sort of step missed our check against measurements. Against 6 measured segregation enthalpies on Si(001) and Ge(001), r²SCAN+rVV10 was off by 0.29 eV on average (53% of their mean size), and too low in 4. On the same structures the error was 0.30 eV (53%) in HSE06-D3(BJ), 0.26 eV (47%) in rev-vdW-DF2, 0.28 eV (51%) in RPBE. Of 9 differences over 0.3 eV between those cases, r²SCAN+rVV10 had the right sign in 8, and was off by 0.39 eV (72%) on average. The references are all one laboratory's, from growth that may not have reached equilibrium, and no compound was checked. RPBE has no dispersion term, so can put a state that dispersion binds, as it does a large adsorbed molecule, far too high. The methods' agreement is therefore also counted without it. "], "members": [{"member": "Si", "r²SCAN+rVV10": -0.01, "HSE06-D3(BJ)": -0.02, "rev-vdW-DF2": -0.05, "RPBE": -0.04}, {"member": "diamond", "note": "Its own record lists a doubt.", "r²SCAN+rVV10": -3.24, "HSE06-D3(BJ)": -3.04, "rev-vdW-DF2": -3.23, "RPBE": -3.22, "ωB97M-V": -3.16}], "agreement": {"margin": 0.03, "all methods but RPBE": {"on_each_member's_sign": {"agree": 1, "disagree": 0, "too_close_to_tell": 1}, "on_each_pair's_order": {"agree": 1, "disagree": 0}}, "all methods": {"on_each_member's_sign": {"agree": 1, "disagree": 0, "too_close_to_tell": 1}, "on_each_pair's_order": {"agree": 1, "disagree": 0}}, "HSE06-D3(BJ) against r²SCAN+rVV10": {"on_each_member's_sign": {"agree": 1, "disagree": 0, "too_close_to_tell": 1}, "on_each_pair's_order": {"agree": 1, "disagree": 0}, "mean_difference": 0.095, "mean_absolute_difference_as_percent_of_the_mean_size": 6.5, "mean_absolute_difference_in_changes_between_members_as_percent_of_their_mean_size": 6.5}, "rev-vdW-DF2 against r²SCAN+rVV10": {"on_each_member's_sign": {"agree": 1, "disagree": 0, "too_close_to_tell": 1}, "on_each_pair's_order": {"agree": 1, "disagree": 0}, "mean_difference": -0.015, "mean_absolute_difference_as_percent_of_the_mean_size": 1.5, "mean_absolute_difference_in_changes_between_members_as_percent_of_their_mean_size": 1.5}, "RPBE against r²SCAN+rVV10": {"on_each_member's_sign": {"agree": 1, "disagree": 0, "too_close_to_tell": 1}, "on_each_pair's_order": {"agree": 1, "disagree": 0}, "mean_difference": -0.005, "mean_absolute_difference_as_percent_of_the_mean_size": 1.5, "mean_absolute_difference_in_changes_between_members_as_percent_of_their_mean_size": 1.5}}}]}